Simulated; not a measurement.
{"material": "amorphous SiO₂/largely crystalline HfO₂ with an oxide layer of 75% Sc and 25% Ge", "family": "dipole layers between amorphous silica and largely crystalline hafnia", "design": {"dopant": "Ge", "codopant": "Sc", "share": 75}, "added_cations_1e14_per_cm2": {"Ge": 1.81, "Sc": 5.44}, "method": "Learned potentials made this structure. NEP89 quenched the two films, and PET-MAD relaxed them, and then, with every mass set to 25 u, melted the middle of the stack at 5000 K, held it at 3200 K for 4.5 ps, cooled it to 1400 K in 9 ps and then to 100 K, and relaxed it. r²SCAN at 500 eV (PAW, Γ point, dipole correction) then relaxed it for up to 12 steps, towards 0.12 eV/Å. Atoms tagged 0 stayed where the potentials put them, and those tagged 2 moved as one body. The undoped stacks' and crystalline oxides' values were calculated beforehand in the DFT code, with the same PAW files. A threshold shift is the vacuum step of a blank, which is the same stack with a layer of HfO₂, less this stack's.", "check_against_measurements": "This method missed its check: for six elements, differences between mean shifts were 0.32 V off, where 0.25 was allowed and predicting no change gives 0.44. That supports a large change's direction, and not its size. The other quantities are unchecked. No measured shift was compared for Ge. Measured with Sc alone, in other stacks: −0.05 V for a whole film of its oxide, with fixed charge taken out (Adachi et al., ECS Transactions 11(4), 157, 2007).", "limits": "There is no silicon channel, gate metal or fixed charge, and the layer was put at the interface by hand. The potentials have no explicit long-range electrostatics. PET-MAD's energies favour large dipoles more than r²SCAN's do, so it probably exaggerates differences between layers. The slab's free faces can set its gap. The melt's height is fixed by an assumed volume for each oxide, which the added thickness mostly repeats.", "note": "This is one small glass. Its step scatters from glass to glass by 0.6 to 1.2 V, depending on the layer, so only the mean of many is a prediction. A state's shares are as the DFT code divides it among the atoms, and another division would give other shares.", "zero_of_the_shifts": "The blank only adds HfO₂ to HfO₂, which should shift nothing, yet its vacuum step lies 0.26 ± 0.05 V from that of the stack with no layer, for an unknown cause. So the zero of these shifts is unsure by about that much, and those from the blank were mostly more negative than the measured ones. This layer's mean shift is negative from the blank and positive from the stack with no layer, so the calculation doesn't show which way it moves a threshold.", "threshold_shift_of_all_cells_V": {"mean": -0.05, "standard_error": 0.074, "cells": 128, "mean_from_the_stack_with_no_layer": 0.215}, "r2SCAN": {"vacuum_step_hafnia_less_silica_eV": -1.55, "slab_gap_eV": 3.966, "highest_filled_state_shares": {"Si": 0.0, "O": 0.94, "Hf": 0.04, "Ge": 0.0, "Sc": 0.02}, "lowest_empty_state_shares": {"Si": 0.02, "O": 0.47, "Hf": 0.12, "Ge": 0.16, "Sc": 0.23}, "threshold_shift_V": -0.144, "largest_force_left_eV_per_angstrom": 0.1, "dopants": {"Ge": {"effective_coordination_number": 3.96, "oxygen_bond_angstrom": 1.757, "share_of_its_oxygens_on_Si": 0.62, "share_of_its_oxygens_on_Hf": 0.25}, "Sc": {"effective_coordination_number": 4.44, "oxygen_bond_angstrom": 2.034, "share_of_its_oxygens_on_Si": 0.48, "share_of_its_oxygens_on_Hf": 0.48}}, "Si_O_Si_bridges": 40, "oxygens_on_one_Si": 16, "O_O_bonds": 0}, "structure_from_the_learned_potentials": {"cell_angstrom": [10.5, 10.5, 29.0], "elements": "Si O O O O O Si O O O O O Si Si O Si O O O Si O O O Si O Si Si Si O O Si Si O Si Si Si O O O Si Si O Si O O Si O O O O O Si O Si O O O O Si O Si O Si O O O O O O O O O O O O O O O Hf Hf O O O O O Hf Hf Hf Hf O O O O O O O Hf O Hf Hf O Hf O Hf Hf O O O O O Hf O O O O O O Hf O O O Hf O O Hf Hf O Hf O O Hf O Hf Hf O Hf O O O O O O Hf Hf Ge O Sc O Sc O Sc O Sc Sc Ge O O O O O O O O Sc O", "tags": "110111110011111110000100100001110110001000001000001010101010001011100111111222121221212111212211212222212221112112122112121111122212212211122211111111111111111111111", "positions_angstrom": [[9.516, 1.352, 11.595], [5.334, 8.242, 12.092], [5.498, 1.942, 7.858], [7.813, 0.604, 14.159], [7.925, 1.563, 11.293], [3.822, 7.334, 10.122], [2.471, 6.743, 9.521], [9.799, 10.277, 11.912], [8.62, 5.064, 6.758], [3.021, 6.167, 8.064], [2.754, 0.787, 12.345], [8.238, 5.759, 9.352], [4.873, 8.467, 10.584], [6.496, 2.174, 11.657], [5.893, 3.414, 10.777], [7.564, 9.564, 14.658], [6.791, 5.743, 11.652], [2.45, 4.68, 5.855], [6.457, 4.384, 8.087], [3.416, 8.642, 6.319], [3.221, 0.674, 7.498], [8.644, 7.6, 11.089], [1.993, 8.897, 7.115], [6.089, 3.212, 7.036], [6.0, 9.16, 14.898], [8.752, 9.887, 7.38], [2.376, 6.126, 6.55], [6.188, 8.374, 7.87], [5.011, 3.895, 6.032], [3.698, 1.759, 9.973], [1.442, 6.437, 12.305], [3.887, 0.743, 11.234], [9.232, 0.253, 6.081], [8.24, 6.032, 10.946], [9.998, 4.154, 12.955], [0.744, 7.982, 7.642], [3.233, 3.182, 7.851], [9.786, 8.64, 7.553], [1.164, 7.669, 9.173], [7.53, 5.58, 7.874], [8.826, 3.444, 6.659], [0.48, 1.343, 7.698], [0.002, 1.269, 6.139], [3.533, 9.895, 5.289], [1.816, 5.938, 10.797], [3.462, 3.5, 6.251], [7.404, 2.807, 6.188], [4.726, 8.61, 7.252], [8.807, 0.345, 8.7], [3.287, 2.171, 5.345], [9.226, 5.005, 11.797], [3.953, 1.818, 8.4], [0.278, 10.176, 14.671], [2.821, 0.724, 5.892], [3.597, 3.488, 15.161], [9.991, 2.781, 5.732], [5.374, 1.066, 11.905], [9.069, 2.975, 8.201], [5.862, 4.485, 12.04], [6.768, 6.92, 7.452], [9.789, 1.638, 8.758], [0.836, 6.633, 6.712], [4.75, 2.92, 16.085], [7.237, 9.408, 7.206], [4.02, 9.833, 10.471], [10.325, 1.774, 10.257], [2.916, 1.018, 15.712], [3.229, 7.18, 5.638], [1.272, 0.677, 5.378], [0.974, 4.96, 13.029], [9.414, 3.803, 17.976], [6.089, 8.498, 9.485], [9.211, 5.348, 20.134], [0.998, 10.379, 17.591], [6.544, 3.544, 18.999], [10.155, 5.392, 23.662], [2.098, 5.398, 23.701], [7.666, 3.65, 21.893], [4.977, 0.053, 19.537], [0.95, 0.142, 23.282], [9.025, 2.009, 20.05], [10.192, 3.642, 21.705], [2.099, 8.891, 23.701], [6.128, 6.633, 17.835], [4.899, 5.404, 23.643], [10.366, 0.154, 19.651], [3.53, 8.897, 22.167], [2.185, 1.692, 17.542], [2.169, 5.699, 17.758], [8.524, 2.067, 16.366], [4.901, 1.903, 23.645], [8.304, 8.529, 13.635], [10.192, 7.144, 21.705], [4.941, 7.149, 21.685], [3.926, 1.833, 20.027], [4.184, 2.456, 17.561], [8.783, 5.4, 22.189], [1.563, 3.667, 17.919], [8.782, 1.9, 22.189], [0.95, 7.144, 23.284], [7.668, 7.152, 21.894], [6.191, 0.152, 23.277], [4.9, 8.901, 23.641], [4.92, 7.22, 19.464], [0.951, 3.643, 23.284], [2.412, 0.144, 21.883], [4.94, 3.647, 21.688], [6.433, 0.82, 18.479], [1.388, 5.254, 15.919], [4.012, 5.421, 20.06], [6.192, 3.651, 23.276], [3.675, 8.863, 20.025], [8.967, 8.938, 20.067], [7.34, 5.402, 23.706], [3.715, 10.32, 17.886], [2.414, 3.647, 21.886], [10.155, 8.9, 23.661], [2.233, 8.866, 18.39], [8.854, 7.299, 18.078], [2.102, 1.893, 23.701], [6.041, 4.03, 16.102], [6.192, 7.151, 23.273], [4.085, 4.857, 17.617], [8.27, 9.486, 16.135], [7.894, 2.195, 18.386], [0.08, 3.791, 19.637], [0.986, 8.954, 19.888], [3.531, 1.896, 22.169], [7.342, 1.903, 23.711], [7.664, 0.153, 21.895], [4.682, 3.611, 19.375], [7.34, 8.903, 23.707], [3.53, 5.399, 22.169], [10.441, 3.872, 16.259], [2.411, 7.147, 21.882], [8.782, 8.902, 22.188], [1.151, 5.533, 19.525], [3.526, 7.33, 17.992], [0.642, 2.058, 16.15], [4.939, 0.15, 21.688], [10.16, 1.894, 23.658], [10.19, 0.14, 21.702], [10.137, 7.118, 19.518], [9.857, 0.354, 16.221], [9.418, 8.595, 12.302], [4.512, 4.846, 12.753], [7.373, 2.398, 14.789], [1.003, 7.386, 17.806], [4.566, 7.896, 13.83], [6.15, 8.827, 19.39], [4.533, 10.379, 15.907], [6.706, 3.251, 12.973], [7.877, 8.894, 18.255], [3.118, 5.079, 14.207], [5.353, 5.638, 16.662], [9.39, 4.123, 14.485], [0.399, 7.669, 12.501], [1.068, 1.769, 19.42], [4.574, 6.307, 15.237], [5.595, 1.648, 15.484], [9.017, 0.258, 18.178], [10.01, 2.524, 12.646], [3.426, 9.261, 14.656], [2.086, 0.145, 14.106], [2.732, 6.848, 13.192]]}, "structure_after_r2SCAN": {"cell_angstrom": [10.5, 10.5, 29.0], "elements": "Si O O O O O Si O O O O O Si Si O Si O O O Si O O O Si O Si Si Si O O Si Si O Si Si Si O O O Si Si O Si O O Si O O O O O Si O Si O O O O Si O Si O Si O O O O O O O O O O O O O O O Hf Hf O O O O O Hf Hf Hf Hf O O O O O O O Hf O Hf Hf O Hf O Hf Hf O O O O O Hf O O O O O O Hf O O O Hf O O Hf Hf O Hf O O Hf O Hf Hf O Hf O O O O O O Hf Hf Ge O Sc O Sc O Sc O Sc Sc Ge O O O O O O O O Sc O", "tags": "110111110011111110000100100001110110001000001000001010101010001011100111111222121221212111212211212222212221112112122112121111122212212211122211111111111111111111111", "positions_angstrom": [[9.676, 1.267, 11.578], [5.465, 8.219, 12.035], [5.498, 1.942, 7.858], [8.116, 0.54, 14.063], [8.076, 1.428, 11.303], [3.852, 7.364, 10.102], [2.507, 6.756, 9.505], [10.03, 10.201, 11.847], [8.62, 5.064, 6.758], [3.021, 6.167, 8.064], [2.904, 0.816, 12.362], [8.282, 5.744, 9.33], [4.924, 8.471, 10.564], [6.67, 2.102, 11.622], [6.142, 3.352, 10.712], [7.866, 9.516, 14.606], [6.984, 5.697, 11.689], [2.45, 4.68, 5.855], [6.457, 4.384, 8.087], [3.416, 8.642, 6.319], [3.221, 0.674, 7.498], [8.857, 7.529, 11.078], [1.993, 8.897, 7.115], [6.089, 3.212, 7.036], [6.308, 9.085, 14.816], [8.752, 9.887, 7.38], [2.376, 6.126, 6.55], [6.188, 8.374, 7.87], [5.011, 3.895, 6.032], [3.759, 1.777, 9.98], [1.654, 6.355, 12.279], [4.002, 0.758, 11.22], [9.232, 0.253, 6.081], [8.401, 5.983, 10.92], [10.184, 4.091, 12.872], [0.744, 7.982, 7.642], [3.233, 3.182, 7.851], [9.786, 8.64, 7.553], [1.181, 7.662, 9.174], [7.53, 5.58, 7.874], [8.826, 3.444, 6.659], [0.48, 1.343, 7.698], [0.002, 1.269, 6.139], [3.533, 9.895, 5.289], [1.926, 5.873, 10.75], [3.462, 3.5, 6.251], [7.404, 2.807, 6.188], [4.726, 8.61, 7.252], [8.807, 0.345, 8.7], [3.287, 2.171, 5.345], [9.405, 4.912, 11.704], [3.953, 1.818, 8.4], [0.564, 10.037, 14.606], [2.821, 0.724, 5.892], [3.94, 3.411, 15.11], [9.991, 2.781, 5.732], [5.503, 1.044, 11.854], [9.069, 2.975, 8.201], [6.068, 4.407, 11.985], [6.768, 6.92, 7.452], [9.789, 1.638, 8.758], [0.836, 6.633, 6.712], [5.134, 2.857, 15.987], [7.237, 9.408, 7.206], [4.082, 9.84, 10.473], [10.403, 1.761, 10.224], [3.28, 0.948, 15.592], [3.229, 7.18, 5.638], [1.272, 0.677, 5.378], [1.162, 4.868, 12.956], [9.823, 3.778, 17.872], [6.134, 8.51, 9.474], [9.708, 5.354, 20.017], [1.427, 10.374, 17.473], [6.98, 3.511, 18.87], [10.696, 5.394, 23.556], [2.639, 5.4, 23.595], [8.207, 3.651, 21.787], [5.43, 0.039, 19.427], [1.491, 0.144, 23.176], [9.514, 2.014, 19.942], [10.733, 3.643, 21.598], [2.64, 8.893, 23.595], [6.539, 6.567, 17.692], [5.44, 5.406, 23.537], [10.858, 0.148, 19.542], [4.071, 8.898, 22.06], [2.566, 1.714, 17.371], [2.571, 5.692, 17.573], [8.9, 2.042, 16.263], [5.442, 1.905, 23.538], [8.596, 8.439, 13.627], [10.733, 7.145, 21.599], [5.482, 7.15, 21.578], [4.429, 1.816, 19.941], [4.58, 2.404, 17.47], [9.324, 5.401, 22.083], [1.929, 3.664, 17.73], [9.323, 1.901, 22.082], [1.491, 7.146, 23.177], [8.209, 7.153, 21.787], [6.732, 0.154, 23.17], [5.44, 8.903, 23.534], [5.38, 7.196, 19.334], [1.492, 3.645, 23.177], [2.953, 0.146, 21.777], [5.48, 3.649, 21.582], [6.914, 0.771, 18.397], [1.732, 5.208, 15.745], [4.522, 5.413, 19.964], [6.733, 3.652, 23.17], [4.152, 8.85, 19.908], [9.467, 8.962, 19.966], [7.88, 5.403, 23.6], [4.173, 10.293, 17.772], [2.955, 3.649, 21.78], [10.696, 8.902, 23.554], [2.695, 8.854, 18.263], [9.296, 7.337, 17.992], [2.642, 1.895, 23.595], [6.412, 3.971, 15.98], [6.733, 7.153, 23.167], [4.47, 4.808, 17.525], [8.58, 9.506, 16.08], [8.345, 2.179, 18.293], [0.535, 3.796, 19.51], [1.481, 8.953, 19.778], [4.072, 1.898, 22.063], [7.883, 1.905, 23.605], [8.205, 0.155, 21.788], [5.132, 3.596, 19.273], [7.88, 8.904, 23.601], [4.071, 5.4, 22.062], [10.768, 3.841, 16.127], [2.952, 7.148, 21.775], [9.323, 8.904, 22.081], [1.628, 5.521, 19.358], [3.955, 7.295, 17.886], [0.994, 2.035, 15.969], [5.48, 0.151, 21.581], [10.7, 1.895, 23.551], [10.731, 0.142, 21.596], [10.608, 7.133, 19.391], [10.228, 0.329, 16.138], [9.669, 8.522, 12.27], [4.684, 4.721, 12.643], [7.736, 2.354, 14.688], [1.442, 7.395, 17.662], [4.817, 7.796, 13.794], [6.601, 8.8, 19.277], [4.889, 10.318, 15.801], [6.897, 3.18, 12.928], [8.311, 8.943, 18.19], [3.354, 4.958, 14.136], [5.733, 5.572, 16.544], [9.598, 4.09, 14.41], [0.642, 7.603, 12.486], [1.558, 1.772, 19.284], [4.859, 6.19, 15.149], [5.965, 1.579, 15.401], [9.478, 0.266, 18.09], [10.163, 2.45, 12.623], [3.702, 9.139, 14.659], [2.368, 0.007, 14.075], [2.966, 6.738, 13.143]]}, "run_times": ["melt and quench of 2 cells with the learned potential PET-MAD, 64 runs (165 atoms): 1,991 to 5,880 s each on 4 vCPUs (AMD EPYC, Intel Xeon).", "r²SCAN relaxation, 128 runs (165 atoms): 129 to 1,307 s each on 16 vCPUs (AMD EPYC, Intel Xeon).", "HSE06 single point, 4 runs (165 atoms): 437 to 1,139 s each on 16 vCPUs (AMD EPYC, Intel Xeon)."]}